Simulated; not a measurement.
{"formula": "Sc7Mg", "space_group": "I4mm", "property": "magnetic ground state among collinear orders", "method": {"name": "r²SCAN", "program": "dft", "known_error": "On metals with no moment on V to Ni or in an f shell in our tests, it told rightly whether a magnet has a net moment or is an antiferromagnet in 4 of 7, gave moments to 7 of 18 that have no magnetic order, and made weak magnets' moments several times too large. Its competing phases and elements may have used any of our builds. Put on one zero, their energies agreed within 0.13 meV per atom in nine of ten, but about one magnetic run in fifty ended in another state."}, "notes": ["The moments are spins alone, and a site's is that within a sphere whose radius is about 0.4 of its atom's shortest bond.", "A label such as Sc1 counts that element's sites, in the structure's order.", "r²SCAN can give a metal moments that are too large, or that the real one lacks, and can choose the wrong order."], "caution": "Some of these results are doubtful; see the notes after them.", "structure": {"cell": {"a": 6.757, "c": 8.735}, "sites": [["Sc", "2a", 0, 0, 0], ["Sc", "4b", 0, 0.5, 0.0004], ["Sc", "8c", 0.2472, 0.2472, 0.2549], ["Mg", "2a", 0, 0, 0.5046]], "relaxed_in": "r²SCAN", "starting_structure": "a calculated one from the Alexandria database"}, "values": {"magnetic_order": "antiferromagnetic", "kind_of_order_is_decided_in_this_method": true, "net_moment_μB_per_formula_unit": 0.0, "site_moments_μB": {"Sc1": [0.57, -0.57], "Sc3": [0.14, -0.14], "Sc2": [0.62, -0.62], "Mg": [0.06, -0.06]}, "list_of_orders": [{"order": "parallel spins (0.6 μB on Sc)", "energy_meV_per_magnetic_atom": 0}, {"order": "the ground state's order (spins opposed in 1/3 of the Sc–Sc pairs at 4.65 Å)", "energy_meV_per_magnetic_atom": 10.0}, {"order": "no moments", "energy_meV_per_magnetic_atom": 12.4}]}, "ground_state": {"method": "r²SCAN", "program": "dft", "energy_above_hull_meV_per_atom": 79}, "notes_on_the_results": {"notes": ["By their coarse meshes of k-points, the list's energies can be several meV off.", "The crystal's structure is within 0.1 Å of space group I4/mmm.", "The crystal's relaxation began in space group Fm-3m with 8 atoms in the primitive cell, and didn't keep that symmetry.", "Spins are parallel out to 3.38 Å, and opposed in all of the Sc2–Sc2 pairs at 4.37 Å and in none at 4.78 Å. The spins form alternating (001) layers, 4.4 Å apart. In the usual cubic axes of the undistorted crystal, they are (100) layers.", "This is the lowest state found from 15 collinear starts. The list's distances and energies, per magnetic atom, are from rougher runs with fewer k-points, on the structure relaxed from parallel spins. With the two compared states relaxed and with the full k-points, this state lies 13.9 meV per magnetic atom below parallel spins. The atoms that count as magnetic here are 3/7 of the Sc.", "This order ends lower than in the list, after a relaxation that strains the crystal by up to 6.2%."]}}